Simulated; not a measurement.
{"formula": "Na3Y2(BO3)3", "space_group": "Amm2", "property": "spin–orbit splittings at the band edges", "method": {"name": "r²SCAN with spin–orbit coupling", "program": "dft", "known_error": "In our tests on 11 semiconductors with no atom heavier than tellurium, r²SCAN's split-off energies were typically 5% under the measured ones (in Carrier and Wei, arXiv:cond-mat/0403409), while its gaps are usually too narrow, and its spin splittings have had only one test against measurement (Sakano et al., arXiv:1205.3005)."}, "notes": ["The bands, and so the gap, were made self-consistent with spin–orbit coupling, with no atom moved.", "The remaining notes are on the crystal's structure and ground state.", "The gap in r²SCAN is typically 20 to 30% too narrow, by our tests."], "structure": {"cell": {"a": 5.059, "b": 10.964, "c": 6.768}, "sites": [["Na", "2a", 0, 0, 0], ["Na", "2a", 0, 0, 0.4494], ["Na", "2b", 0.5, 0, 0.6959], ["Y", "4e", 0.5, 0.2101, 0.333], ["B", "2b", 0.5, 0, 0.1122], ["B", "4d", 0, 0.2235, 0.6558], ["O", "2b", 0.5, 0, 0.3172], ["O", "4d", 0, 0.1619, 0.2342], ["O", "4e", 0.5, 0.1089, 0.0145], ["O", "8f", 0.2377, 0.1646, 0.6247]], "relaxed_in": "r²SCAN", "starting_structure": "a guess, made by putting other elements into another crystal's structure, and relaxing or resizing it with learned potentials"}, "values": {"r²SCAN_gap_without_the_coupling_eV": 4.63, "r²SCAN_gap_with_the_coupling_eV": 4.63, "valence_top_at": "Γ", "conduction_bottom_at": "Γ", "valence_spin_splitting_meV": 0, "valence_spin_splitting_coefficient_α_eV_Å": "under 0.05", "conduction_spin_splitting_meV": 0, "conduction_spin_splitting_coefficient_α_eV_Å": "under 0.05"}, "ground_state": {"method": "r²SCAN", "program": "dft", "energy_above_hull_meV_per_atom": 12, "magnetic_order": "none"}, "notes_on_the_results": {"notes": ["Without the coupling, neither edge is a threefold level that lies clear of the other bands, so no split-off energy is given.", "Spins at the valence edge: the band's two branches lie within 1 meV of each other. Near Γ they have no splitting that is linear in k, or one with a coefficient under 0.05 eV Å. The fit gives about 0.007, which is too small to be resolved here.", "Spins at the conduction edge: the band's two branches lie within 1 meV of each other. Near Γ they have no splitting that is linear in k, or one with a coefficient under 0.05 eV Å."]}, "run_times": {"this_property": ["r²SCAN+SOC single point with band energies (17 atoms, 75 k-points, with a search for the band edges over many further k-points): 43 s on 16 vCPUs (Intel Xeon)."]}}